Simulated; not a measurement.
{"layers_of": "Al(CH3)", "formula": "AlCH3", "series": "Only the coverage changes.", "face": "Pt(111)", "about": "Part of a network of reactions for the thermal atomic layer deposition of Pt on itself. The slab was cut from the crystal at rev-vdW-DF2's lattice (a = 3.954 Å), and is 6.8 Å thick, with its lowest 50% of atoms held. In rev-vdW-DF2's tests of this slab with Cl, CO and an adatom, a finer k-mesh than the energies' moved an energy of adsorption by up to 0.02 eV (1.5%), a wider cell (where the site was the same) by 0.03 eV (1.7%), and more held layers by 0.04 eV (2.7%), where the percentages are of those energies' mean size.", "method": "Plane-wave PAW DFT in our DFT code. rev-vdW-DF2 made the structures and vibrations, from starts that learned potentials proposed, and r²SCAN+rVV10, optB88-vdW and RPBE are single points on those structures. optB88-vdW is close kin to rev-vdW-DF2, so their agreement shows little. RPBE has no dispersion, so it binds large fragments too weakly, to the slab and to each other. A star marks what is adsorbed. Energies are electronic, with no zero-point energy unless they say so. PET-MAD ran with D3 dispersion. The slab is Pt76, with its lowest 38 atoms held, in a cell of 1.29 nm² by 25 Å, with a dipole correction. Its k-mesh is 2×2 shifted for structures and 3×3 shifted for energies, which are extrapolated from a Gaussian smearing of 0.2 eV. Each energy had a search for lower electronic states. rev-vdW-DF2's also tested for a magnet, and the other methods have spin only where it found one. Each layer is the lowest that was found with every copy whole and touching the slab, and with no atom of the slab over about 1.8 Å from its site. It has to repeat with the cell, so an order that doesn't fit is missed. Copies may not come within bonding distance, of about 1.25 single bonds, except by metal, Si or B atoms, or as bare P. Nothing here tests a layer against breaking up, or against a compound of the film.", "known_errors": ["Against 9 binding energies of H, O and small molecules on Ru, Rh and Ir, derived from measurements, the mean absolute error was 0.33 eV (29% of the mean size) in rev-vdW-DF2, 0.49 (43%) in r²SCAN+rVV10, 0.33 (29%) in optB88-vdW and 0.29 (25%) in RPBE. In rev-vdW-DF2, all of them were too strong. RPBE's error is mostly that of NH₃ and two alkanes, which it binds too weakly or not at all. In rev-vdW-DF2, 7 differences between them of over 0.2 eV (0.61 on average) were 25% off, and 100% had the right sign. So rev-vdW-DF2 missed our pass mark (0.2 eV and 25%, with differences under 50% off and 85% right in sign). Trends between faces are barely tested. No measured case had a halogen, a precursor or a large ligand, or was on Mo or a compound.", "Against the 7 densest layers seen in vacuum on Ru and Rh, the mean absolute error was 0.10 of a layer (17% of the mean size) in rev-vdW-DF2, 0.14 (23%) in r²SCAN+rVV10, 0.10 (17%) in optB88-vdW and 0.08 (14%) in RPBE. Ours end where one more molecule binds by under 30 kT, partly at assumed temperatures, and Cl's and Br's were 56% and 31% too dense in rev-vdW-DF2, though slow sticking may limit the measured ones. Against 2 measured falls of binding with coverage on Ru, the mean absolute error was 0.18 eV (41% of the mean size) in rev-vdW-DF2, 0.15 (34%) in r²SCAN+rVV10, 0.18 (40%) in optB88-vdW and 0.07 (16%) in RPBE. So rev-vdW-DF2 met our pass mark (20% in the layers, and 0.2 eV and 50% in the falls). No measured case was of a large ligand, or on Mo or a compound.", "For 42 random fragments and faces, a search twice as long from another seed differed by 0.010 eV a copy on average over 216 counts (4% of their mean change with coverage), and 0.24 at worst, where no atom of the slab had moved by over 0.8 Å. Where one had, it was 0.037 eV a copy on average over 69 counts (11% of their mean change with coverage), and 0.23 at worst.", "In 54 random cases with no spin in the narrower cells, VASP's r²SCAN+rVV10 gave the changes in a copy's mean energy with coverage within 0.011 eV of this program's on average (2.4% of their mean size), and 0.05 eV at worst."], "search": "At each count the learned potential PET-MAD began 64 to 112 relaxations, of ordered and random arrangements and of changes to the lowest. Another learned potential also ranked the lowest, with short anneals. DFT relaxed up to 4 of each count, and a lower one may exist.", "reaction": "Al(solid) + CH4(g) → Al(CH3)* + 0.5 H2(g)", "how_to_read": "A further copy's energy is the mean for those added since the row before. Structures have z from the clean slab's highest atom, and leave out H. Distances between copies leave out H. Only the last listed copy vibrates, with everything else still, and it needn't be a typical one.", "clean_face_in_rev-vdW-DF2": {"sides_Å": [[12.19, 0.0], [-6.09, 10.55]], "repeats_of_its_smallest_cell": 19, "work_function_eV": 5.95, "highest_atoms_Å": "Pt -1.60 6.85 -2.30; Pt -1.92 9.63 -2.30; Pt 1.61 0.18 -2.30; Pt 1.29 2.96 -2.30; Pt 0.96 5.74 -2.30; Pt 0.64 8.51 -2.30; Pt 3.85 1.85 -2.30; Pt 3.53 4.63 -2.30; Pt 3.21 7.40 -2.30; Pt 2.89 10.18 -2.30; Pt 6.42 0.74 -2.30; Pt 6.10 3.52 -2.30; Pt 5.78 6.29 -2.30; Pt 5.45 9.07 -2.30; Pt 8.66 2.40 -2.30; Pt 8.34 5.18 -2.30; Pt -4.17 7.96 -2.30; Pt 11.23 1.29 -2.30; Pt -1.28 4.07 -2.30; Pt -3.20 6.67 0.00; Pt -3.52 9.45 0.00; Pt 0.01 0.00 0.00; Pt -0.31 2.78 0.00; Pt -0.63 5.56 0.00; Pt -0.96 8.34 0.00; Pt 2.25 1.67 0.00; Pt 1.93 4.45 0.00; Pt 1.61 7.23 0.00; Pt 1.29 10.01 0.00; Pt 4.82 0.56 0.00; Pt 4.50 3.34 0.00; Pt 4.18 6.12 0.00; Pt 3.86 8.89 0.00; Pt 7.06 2.23 0.00; Pt 6.74 5.01 0.00; Pt 6.42 7.78 0.00; Pt 9.63 1.12 0.00; Pt 9.31 3.89 0.00"}, "layers": [{"copies": 1, "per_nm²": 0.8, "each_further_copy_eV": {"rev-vdW-DF2": -2.0, "r²SCAN+rVV10": -2.13, "optB88-vdW": -2.12, "RPBE": -1.54, "range": "0.59 eV, 30% of their mean size (0.13 eV without RPBE)", "signs": "agree"}, "in_rev-vdW-DF2": {"copies_by_their_bonds": {"Al to 3 Pt": 1}, "bonds_to_the_slab_Å": {"Al–Pt": "2.46"}, "mean_bader_charge_e": 1.44, "work_function_eV": 5.5, "largest_move_of_a_slab_atom_Å": 0.09, "the_last_copy's_wavenumbers_cm-1": "43 65 79 169 170 264 641 642 657 1156 1390 1391 2944 3029 3030", "structure_Å": "Al 0.65 8.53 1.88; C 0.66 8.53 3.83"}}, {"copies": 4, "per_nm²": 3.1, "each_further_copy_eV": {"rev-vdW-DF2": -1.91, "r²SCAN+rVV10": -2.06, "optB88-vdW": -2.05, "RPBE": -1.41, "range": "0.65 eV, 35% of their mean size (0.15 eV without RPBE)", "signs": "agree"}, "mean_of_all_copies_eV": {"rev-vdW-DF2": -1.93, "r²SCAN+rVV10": -2.08, "optB88-vdW": -2.07, "RPBE": -1.45}, "in_rev-vdW-DF2": {"copies_by_their_bonds": {"Al to 3 Pt": 4}, "bonds_to_the_slab_Å": {"Al–Pt": "2.44 to 2.49"}, "to_the_nearest_other_copy_Å": "3.58 to 4.59", "mean_bader_charge_e": 1.41, "work_function_eV": 4.8, "largest_move_of_a_slab_atom_Å": 0.19, "the_last_copy's_wavenumbers_cm-1": "76 80 105 176 183 268 632 636 650 1157 1393 1395 2932 3015 3020", "structure_Å": "Al -1.08 4.11 1.90; C -0.93 4.08 3.85; Al 7.56 3.66 1.92; C 7.45 3.61 3.87; Al 1.60 0.18 1.87; C 1.59 0.24 3.82; Al 3.53 4.65 1.87; C 3.48 4.67 3.83"}}, {"copies": 6, "per_nm²": 4.7, "each_further_copy_eV": {"rev-vdW-DF2": -1.83, "r²SCAN+rVV10": -1.99, "optB88-vdW": -1.96, "RPBE": -1.23, "range": "0.76 eV, 43% of their mean size (0.16 eV without RPBE)", "signs": "agree"}, "mean_of_all_copies_eV": {"rev-vdW-DF2": -1.9, "r²SCAN+rVV10": -2.05, "optB88-vdW": -2.03, "RPBE": -1.37}, "in_rev-vdW-DF2": {"copies_by_their_bonds": {"Al to 3 Pt": 6}, "bonds_to_the_slab_Å": {"Al–Pt": "2.42 to 2.49"}, "to_the_nearest_other_copy_Å": "3.50 to 4.14", "mean_bader_charge_e": 1.4, "work_function_eV": 4.56, "largest_move_of_a_slab_atom_Å": 0.18, "the_last_copy's_wavenumbers_cm-1": "71 97 109 175 192 274 630 632 651 1158 1392 1394 2931 3010 3017", "structure_Å": "Al 7.63 3.83 1.94; C 7.54 3.95 3.89; Al -1.06 4.07 1.90; C -0.91 4.03 3.85; Al 6.39 0.54 1.90; C 6.33 0.42 3.85; Al 3.51 4.66 1.87; C 3.46 4.65 3.83; Al -2.48 8.03 1.93; C -2.43 7.93 3.89; Al 1.49 0.32 1.89; C 1.47 0.49 3.84"}}, {"copies": 8, "per_nm²": 6.2, "each_further_copy_eV": {"rev-vdW-DF2": -1.69, "r²SCAN+rVV10": -1.86, "optB88-vdW": -1.82, "RPBE": -0.99, "range": "0.87 eV, 55% of their mean size (0.17 eV without RPBE)", "signs": "agree"}, "mean_of_all_copies_eV": {"rev-vdW-DF2": -1.84, "r²SCAN+rVV10": -2.0, "optB88-vdW": -1.98, "RPBE": -1.28}, "in_rev-vdW-DF2": {"copies_by_their_bonds": {"Al to 3 Pt": 8}, "bonds_to_the_slab_Å": {"Al–Pt": "2.39 to 2.50"}, "to_the_nearest_other_copy_Å": "3.22 to 3.54", "mean_bader_charge_e": 1.39, "work_function_eV": 4.41, "largest_move_of_a_slab_atom_Å": 0.23, "the_last_copy's_wavenumbers_cm-1": "96 122 158 177 220 274 625 626 644 1160 1391 1393 2935 3011 3015", "structure_Å": "Al 3.71 4.38 1.93; C 3.87 4.12 3.87; Al 10.58 0.01 1.93; C 10.52 0.20 3.88; Al 7.79 3.81 1.93; C 7.90 3.86 3.88; Al 1.86 0.15 1.90; C 2.03 0.09 3.85; Al -1.70 7.03 1.90; C -1.71 7.19 3.85; Al 6.33 0.58 1.91; C 6.22 0.46 3.86; Al 0.22 4.13 1.96; C 0.11 3.99 3.91; Al 3.00 7.52 1.92; C 2.71 7.56 3.86"}}, {"copies": 10, "per_nm²": 7.8, "each_further_copy_eV": {"rev-vdW-DF2": -1.05, "r²SCAN+rVV10": -1.37, "optB88-vdW": -1.17, "RPBE": -0.09, "range": "1.28 eV, 139% of their mean size (0.32 eV without RPBE)", "signs": "agree"}, "mean_of_all_copies_eV": {"rev-vdW-DF2": -1.69, "r²SCAN+rVV10": -1.87, "optB88-vdW": -1.82, "RPBE": -1.04}, "in_rev-vdW-DF2": {"copies_by_their_bonds": {"Al to 4 Pt": 5, "Al to 3 Pt": 5}, "bonds_to_the_slab_Å": {"Al–Pt": "2.40 to 2.73"}, "to_the_nearest_other_copy_Å": "3.05 to 3.44", "contacts_of_bonding_length_between_copies": {"Al–Al": 2}, "mean_bader_charge_e": 1.4, "work_function_eV": 4.51, "largest_move_of_a_slab_atom_Å": 0.63, "the_last_copy_is_bonded": "Al to 3 Pt", "the_last_copy's_wavenumbers_cm-1": "157 178 203 211 275 282 624 645 645 1166 1394 1399 2954 3029 3040", "structure_Å": "Al 2.16 2.83 1.84; C 2.29 2.79 3.81; Al 11.15 0.97 1.97; C 10.92 0.82 3.91; Al 8.07 4.37 1.79; C 8.01 4.23 3.76; Al 3.86 -0.14 1.86; C 4.00 -0.02 3.82; Al -2.00 7.32 1.82; C -1.98 7.28 3.79; Al 6.96 0.93 1.94; C 7.17 0.83 3.89; Al -0.51 4.31 1.84; C -0.54 4.33 3.82; Al 2.85 7.66 1.93; C 2.53 7.76 3.87; Al 6.84 8.72 2.01; C 6.66 8.43 3.94; Al 4.80 4.83 2.02; C 4.76 5.00 3.98"}}, {"copies": 11, "per_nm²": 8.6, "each_further_copy_eV": {"rev-vdW-DF2": -0.56, "r²SCAN+rVV10": -0.83, "optB88-vdW": -0.61, "RPBE": 0.48, "range": "1.31 eV, 211% of their mean size (0.27 eV without RPBE)", "signs": "differ, but only by RPBE's"}, "mean_of_all_copies_eV": {"rev-vdW-DF2": -1.58, "r²SCAN+rVV10": -1.78, "optB88-vdW": -1.71, "RPBE": -0.9}, "in_rev-vdW-DF2": {"copies_by_their_bonds": {"Al to 4 Pt": 7, "Al to 3 Pt": 4}, "bonds_to_the_slab_Å": {"Al–Pt": "2.39 to 3.11"}, "to_the_nearest_other_copy_Å": "3.04 to 3.14", "contacts_of_bonding_length_between_copies": {"Al–Al": 7}, "mean_bader_charge_e": 1.41, "work_function_eV": 4.51, "largest_move_of_a_slab_atom_Å": 0.68, "the_last_copy_is_bonded": "Al to 3 Pt", "the_last_copy's_wavenumbers_cm-1": "139 168 171 213 279 299 619 638 645 1162 1389 1399 2945 3025 3035", "structure_Å": "Al 8.01 5.15 2.05; C 8.02 5.33 4.01; Al 1.95 3.13 1.79; C 2.08 3.15 3.76; Al 4.63 1.60 1.82; C 4.63 1.25 3.76; Al 8.16 1.67 1.83; C 8.05 1.79 3.79; Al 0.52 6.19 1.80; C 0.42 6.09 3.77; Al -4.68 10.31 1.90; C -5.15 10.35 3.81; Al 0.48 9.22 1.80; C 0.79 9.21 3.74; Al -2.64 7.92 2.05; C -2.67 8.19 4.00; Al -1.42 3.22 1.84; C -1.26 3.01 3.79; Al 4.87 4.97 2.08; C 4.78 5.13 4.04; Al 4.50 8.05 2.00; C 4.21 8.38 3.92"}}, {"copies": 12, "per_nm²": 9.3, "each_further_copy_eV": {"rev-vdW-DF2": -0.22, "r²SCAN+rVV10": -0.33, "optB88-vdW": -0.19, "RPBE": 0.79, "range": "1.12 eV, 293% of their mean size (0.14 eV without RPBE)", "signs": "differ, but only by RPBE's"}, "mean_of_all_copies_eV": {"rev-vdW-DF2": -1.47, "r²SCAN+rVV10": -1.66, "optB88-vdW": -1.58, "RPBE": -0.76}, "in_rev-vdW-DF2": {"copies_by_their_bonds": {"Al to 3 Pt": 10, "Al to 4 Pt": 2}, "bonds_to_the_slab_Å": {"Al–Pt": "2.36 to 2.96"}, "to_the_nearest_other_copy_Å": "3.06 to 3.17", "contacts_of_bonding_length_between_copies": {"Al–Al": 9}, "mean_bader_charge_e": 1.37, "work_function_eV": 4.27, "largest_move_of_a_slab_atom_Å": 0.4, "the_last_copy_is_bonded": "Al to 4 Pt", "the_last_copy's_wavenumbers_cm-1": "95 234 244 262 288 294 617 623 628 1158 1416 1419 2995 3071 3077", "structure_Å": "Al 6.19 3.70 2.00; C 6.25 3.99 3.95; Al 0.47 1.01 1.92; C 0.30 0.60 3.83; Al 6.40 0.59 2.04; C 6.34 0.54 4.01; Al 0.28 4.16 2.13; C 0.23 4.08 4.11; Al 2.90 5.89 2.04; C 3.17 5.87 4.00; Al -2.36 9.43 1.90; C -2.76 9.33 3.82; Al 6.03 6.76 1.84; C 6.25 7.42 3.67; Al 0.18 7.50 2.00; C 0.21 7.59 3.97; Al -2.63 5.58 1.95; C -2.82 5.77 3.91; Al 3.10 9.75 1.89; C 3.27 9.44 3.82; Al 9.27 2.44 1.94; C 9.35 2.35 3.91; Al 3.41 2.34 1.95; C 3.29 2.31 3.92"}}, {"copies": 13, "per_nm²": 10.1, "each_further_copy_eV": {"rev-vdW-DF2": 0.59, "r²SCAN+rVV10": 0.23, "optB88-vdW": 0.62, "RPBE": 1.87, "range": "1.64 eV, 198% of their mean size (0.39 eV without RPBE)", "signs": "agree"}, "mean_of_all_copies_eV": {"rev-vdW-DF2": -1.31, "r²SCAN+rVV10": -1.51, "optB88-vdW": -1.41, "RPBE": -0.56}, "in_rev-vdW-DF2": {"copies_by_their_bonds": {"Al to 3 Pt": 10, "Al to 4 Pt": 3}, "bonds_to_the_slab_Å": {"Al–Pt": "2.37 to 2.66"}, "to_the_nearest_other_copy_Å": "3.04 to 3.11", "contacts_of_bonding_length_between_copies": {"Al–Al": 9}, "mean_bader_charge_e": 1.38, "work_function_eV": 4.3, "largest_move_of_a_slab_atom_Å": 0.45, "the_last_copy_is_bonded": "Al to 4 Pt", "the_last_copy's_wavenumbers_cm-1": "169 252 276 280 303 380 607 621 622 1153 1429 1433 3026 3105 3109", "structure_Å": "Al -0.72 10.01 2.02; C -0.86 10.22 3.97; Al 6.24 5.86 1.92; C 6.51 5.46 3.82; Al -2.20 4.89 2.01; C -2.32 4.66 3.97; Al 0.00 7.03 2.16; C 0.01 7.02 4.13; Al 5.50 8.80 1.95; C 5.57 8.67 3.93; Al 4.00 2.45 1.91; C 4.21 2.88 3.81; Al 8.07 2.22 1.91; C 7.60 2.18 3.82; Al 0.91 3.67 1.84; C 0.95 3.73 3.82; Al 11.00 1.38 1.96; C 10.85 1.38 3.93; Al 2.46 9.48 1.85; C 2.39 9.47 3.82; Al 2.95 6.18 2.02; C 3.22 6.18 3.98; Al 1.83 0.33 1.94; C 1.90 0.45 3.92; Al -3.34 7.93 1.84; C -3.30 7.86 3.82"}}, {"copies": 14, "per_nm²": 10.9, "mean_of_all_copies_eV": {"rev-vdW-DF2": -1.03, "r²SCAN+rVV10": -1.23, "optB88-vdW": -1.13, "RPBE": -0.26}, "in_rev-vdW-DF2": {"copies_by_their_bonds": {"Al to 4 Pt": 8, "Al to 3 Pt": 6}, "bonds_to_the_slab_Å": {"Al–Pt": "2.35 to 2.78"}, "to_the_nearest_other_copy_Å": "2.74 to 3.01", "contacts_of_bonding_length_between_copies": {"Al–Al": 17}, "mean_bader_charge_e": 1.39, "work_function_eV": 4.28, "largest_move_of_a_slab_atom_Å": 0.96, "the_last_copy_is_bonded": "Al to 3 Pt", "the_last_copy's_wavenumbers_cm-1": "153 244 262 323 334 477 576 672 695 1198 1408 1442 3013 3075 3115", "structure_Å": "Al -4.03 8.15 1.94; C -3.86 8.01 3.89; Al 3.54 3.56 1.85; C 3.73 3.44 3.81; Al 2.84 9.52 2.39; C 2.80 9.44 4.38; Al 9.49 2.17 1.89; C 9.70 2.03 3.84; Al 3.47 0.28 2.05; C 3.42 0.16 4.04; Al 5.51 9.62 1.77; C 5.81 9.79 3.71; Al -2.80 5.46 2.09; C -2.92 5.27 4.05; Al 6.47 0.57 2.16; C 6.43 0.63 4.14; Al 5.47 6.55 1.80; C 5.40 6.57 3.77; Al 2.54 6.27 1.97; C 2.36 6.38 3.92; Al 0.86 1.83 1.85; C 0.84 1.95 3.82; Al 0.00 7.68 1.79; C -0.50 8.00 3.64; Al 6.83 3.58 1.73; C 6.76 3.65 3.69; Al -0.05 4.39 2.42; C -0.06 4.68 4.40"}}], "denser_layers": "With 15 copies PET-MAD's relaxations left no such layer: a copy broke up (19 starts); one of the slab's atoms left its site (9 starts); a copy rose out of contact with the slab (4 starts). DFT didn't try that count. Beyond 13 in the cell further copies bind over 3.5 eV more weakly than a lone one in rev-vdW-DF2, so those rows are forced packings. A real layer may saturate well before that, or take up more by rebuilding the face further.", "whether_the_methods_agree_on_further_copies": {"margin_eV": 0.05, "on_each_member's_sign": {"agree": 6, "disagree": 2}, "on_each_pair's_order": {"agree": 28, "disagree": 0}}, "doubts": ["Some of these results are doubtful; see the notes after them."], "notes_on_the_results": {"doubts": ["With 14 in the cell, atoms of the slab move by up to 1.0 Å, which the listed structures don't show. So those energies include a lifting of atoms or a rebuilding of the face, which wasn't searched for itself. They can lie several eV a cell above the lowest, so no further copy's energy is listed between such a row and the next."]}, "run_times": ["a search for a fragment's layers with the learned potential PET-MAD (171 atoms): 6,693 s on 16 vCPUs (AMD EPYC).", "anneals by molecular dynamics, and relaxations with a learned potential, and not DFT, 9 runs (81 to 146 atoms): 107 to 129 s each on one shared H100.", "relaxations with a learned potential, and not DFT, 9 runs (81 to 146 atoms): 1 to 2 s each on one shared H100.", "rev-vdW-DF2 relaxation of a slab in our DFT code, 36 runs (76 to 146 atoms): 83 to 861 s each on 16 vCPUs (AMD EPYC, Intel Xeon).", "rev-vdW-DF2 single point on a slab in our DFT code, with a search for lower electronic states, 11 runs (76 to 146 atoms): 26 to 1,619 s each on 16 vCPUs (AMD EPYC, Intel Xeon).", "r²SCAN+rVV10 single point on a slab in our DFT code, with a search for lower electronic states, 10 runs (76 to 146 atoms): 201 to 888 s each on 16 vCPUs (AMD EPYC, Intel Xeon).", "optB88-vdW single point on a slab in our DFT code, with a search for lower electronic states, 10 runs (76 to 146 atoms): 71 to 549 s each on 16 vCPUs (AMD EPYC, Intel Xeon).", "RPBE single point on a slab in our DFT code, with a search for lower electronic states, 10 runs (76 to 146 atoms): 61 to 198 s each on 16 vCPUs (AMD EPYC, Intel Xeon).", "rev-vdW-DF2 force constants of an adsorbate by finite differences in our DFT code, 9 runs (81 to 146 atoms): 686 to 1,540 s each on 16 vCPUs (AMD EPYC, Intel Xeon)."]}